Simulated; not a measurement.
{"series": "Responses to fields and strains: GaN with n Mg on cation sites and n Si on cation sites, in a cell of 48 formula units, stress-free", "what_changes": "the number n", "about": "These values are gathered from the members' own records, and the series may have further members that aren't given here. A pair of members is compared in the methods that have both. The methods disagree on it if two put it in opposite orders, each by more than any stated margin, and it's otherwise too close to tell if one is within that margin. Signs are counted likewise. A percentage is null where the mean size is within the margin. Agreement between methods doesn't show that they're right.", "quantities": [{"quantity": "the wurtzite phase's static permittivity along c", "methods_and_checks": ["DFT, for one domain at 0 K, from structures that the learned potential PET-MAD proposed. Each functional has its own relaxations. Against measurements, the static permittivity of stress-free cells in r²SCAN+rVV10 had errors of +0 to +1% (2 values) in GaN."], "members": [{"member": "n = 0 (Ga48N48)", "r²SCAN+rVV10": 10.54, "r²SCAN": 10.63, "PBEsol": 11.19, "LDA": 10.7, "HSE06": 10.28}, {"member": "n = 2 (Ga44Mg2Si2N48)", "r²SCAN+rVV10": 10.47, "r²SCAN": 10.57, "PBEsol": 11.12, "LDA": 10.66, "HSE06": 10.24}, {"member": "n = 4 (Ga40Mg4Si4N48)", "r²SCAN+rVV10": 10.59, "r²SCAN": 10.7, "PBEsol": 11.27, "LDA": 10.81, "HSE06": 10.39}, {"member": "n = 6 (Ga36Mg6Si6N48)", "r²SCAN+rVV10": 10.54, "r²SCAN": 10.64, "PBEsol": 11.23, "LDA": 10.78, "HSE06": 10.34}, {"member": "n = 8 (Ga32Mg8Si8N48)", "r²SCAN+rVV10": 10.46, "r²SCAN": 10.56, "PBEsol": 11.14, "LDA": 10.7, "HSE06": 10.28}, {"member": "n = 12 (Ga24Mg12Si12N48)", "r²SCAN+rVV10": 10.21, "r²SCAN": 10.29, "PBEsol": 10.88, "LDA": 10.48, "HSE06": 10.04}], "agreement": {"margin": 0.05, "all methods": {"on_each_member's_sign": {"agree": 6, "disagree": 0}, "on_each_pair's_order": {"agree": 9, "disagree": 0, "too_close_to_tell": 6}}, "r²SCAN against r²SCAN+rVV10": {"on_each_member's_sign": {"agree": 6, "disagree": 0}, "on_each_pair's_order": {"agree": 11, "disagree": 0, "too_close_to_tell": 4}, "mean_difference": 0.0967, "mean_absolute_difference_as_percent_of_the_mean_size": 0.9, "mean_absolute_difference_in_changes_between_members_as_percent_of_their_mean_size": 8.1}, "PBEsol against r²SCAN+rVV10": {"on_each_member's_sign": {"agree": 6, "disagree": 0}, "on_each_pair's_order": {"agree": 10, "disagree": 0, "too_close_to_tell": 5}, "mean_difference": 0.67, "mean_absolute_difference_as_percent_of_the_mean_size": 6.4, "mean_absolute_difference_in_changes_between_members_as_percent_of_their_mean_size": 13.6}, "LDA against r²SCAN+rVV10": {"on_each_member's_sign": {"agree": 6, "disagree": 0}, "on_each_pair's_order": {"agree": 9, "disagree": 0, "too_close_to_tell": 6}, "mean_difference": 0.22, "mean_absolute_difference_as_percent_of_the_mean_size": 2.1, "mean_absolute_difference_in_changes_between_members_as_percent_of_their_mean_size": 32.6}, "HSE06 against r²SCAN+rVV10": {"on_each_member's_sign": {"agree": 6, "disagree": 0}, "on_each_pair's_order": {"agree": 9, "disagree": 0, "too_close_to_tell": 6}, "mean_difference": -0.207, "mean_absolute_difference_as_percent_of_the_mean_size": 2.0, "mean_absolute_difference_in_changes_between_members_as_percent_of_their_mean_size": 27.1}}}, {"quantity": "the wurtzite phase's e33, in C/m²", "methods_and_checks": ["DFT, for one domain at 0 K, from structures that the learned potential PET-MAD proposed. Each functional has its own relaxations. This quantity wasn't checked against measurements in GaN."], "members": [{"member": "n = 0 (Ga48N48)", "r²SCAN+rVV10": 0.79, "r²SCAN": 0.73, "PBEsol": 0.75, "LDA": 0.81, "HSE06": 0.77}, {"member": "n = 2 (Ga44Mg2Si2N48)", "r²SCAN+rVV10": 0.82, "r²SCAN": 0.75, "PBEsol": 0.78, "LDA": 0.85, "HSE06": 0.8}, {"member": "n = 4 (Ga40Mg4Si4N48)", "r²SCAN+rVV10": 0.81, "r²SCAN": 0.74, "PBEsol": 0.78, "LDA": 0.85, "HSE06": 0.78}, {"member": "n = 6 (Ga36Mg6Si6N48)", "r²SCAN+rVV10": 0.88, "r²SCAN": 0.81, "PBEsol": 0.86, "LDA": 0.93, "HSE06": 0.85}, {"member": "n = 8 (Ga32Mg8Si8N48)", "r²SCAN+rVV10": 0.92, "r²SCAN": 0.85, "PBEsol": 0.9, "LDA": 0.97, "HSE06": 0.88}, {"member": "n = 12 (Ga24Mg12Si12N48)", "r²SCAN+rVV10": 1.09, "r²SCAN": 1.03, "PBEsol": 1.09, "LDA": 1.15, "HSE06": 1.07}], "agreement": {"margin": 0.015, "all methods": {"on_each_member's_sign": {"agree": 6, "disagree": 0}, "on_each_pair's_order": {"agree": 13, "disagree": 0, "too_close_to_tell": 2}}, "r²SCAN against r²SCAN+rVV10": {"on_each_member's_sign": {"agree": 6, "disagree": 0}, "on_each_pair's_order": {"agree": 13, "disagree": 0, "too_close_to_tell": 2}, "mean_difference": -0.0667, "mean_absolute_difference_as_percent_of_the_mean_size": 7.5, "mean_absolute_difference_in_changes_between_members_as_percent_of_their_mean_size": 4.2}, "PBEsol against r²SCAN+rVV10": {"on_each_member's_sign": {"agree": 6, "disagree": 0}, "on_each_pair's_order": {"agree": 14, "disagree": 0, "too_close_to_tell": 1}, "mean_difference": -0.025, "mean_absolute_difference_as_percent_of_the_mean_size": 2.8, "mean_absolute_difference_in_changes_between_members_as_percent_of_their_mean_size": 14.3}, "LDA against r²SCAN+rVV10": {"on_each_member's_sign": {"agree": 6, "disagree": 0}, "on_each_pair's_order": {"agree": 14, "disagree": 0, "too_close_to_tell": 1}, "mean_difference": 0.0417, "mean_absolute_difference_as_percent_of_the_mean_size": 4.7, "mean_absolute_difference_in_changes_between_members_as_percent_of_their_mean_size": 14.3}, "HSE06 against r²SCAN+rVV10": {"on_each_member's_sign": {"agree": 6, "disagree": 0}, "on_each_pair's_order": {"agree": 13, "disagree": 0, "too_close_to_tell": 2}, "mean_difference": -0.0267, "mean_absolute_difference_as_percent_of_the_mean_size": 3.0, "mean_absolute_difference_in_changes_between_members_as_percent_of_their_mean_size": 7.4}}}, {"quantity": "the wurtzite phase's d33 with its plane clamped, in pm/V", "methods_and_checks": ["DFT, for one domain at 0 K, from structures that the learned potential PET-MAD proposed. Each functional has its own relaxations. This quantity wasn't checked against measurements in GaN."], "members": [{"member": "n = 0 (Ga48N48)", "r²SCAN+rVV10": 1.96, "r²SCAN": 1.82, "PBEsol": 1.96, "LDA": 1.98, "HSE06": 1.92}, {"member": "n = 2 (Ga44Mg2Si2N48)", "r²SCAN+rVV10": 2.06, "r²SCAN": 1.92, "PBEsol": 2.09, "LDA": 2.11, "HSE06": 2.02}, {"member": "n = 4 (Ga40Mg4Si4N48)", "r²SCAN+rVV10": 2.13, "r²SCAN": 1.96, "PBEsol": 2.18, "LDA": 2.22, "HSE06": 2.06}, {"member": "n = 6 (Ga36Mg6Si6N48)", "r²SCAN+rVV10": 2.39, "r²SCAN": 2.23, "PBEsol": 2.48, "LDA": 2.5, "HSE06": 2.32}, {"member": "n = 8 (Ga32Mg8Si8N48)", "r²SCAN+rVV10": 2.55, "r²SCAN": 2.38, "PBEsol": 2.67, "LDA": 2.69, "HSE06": 2.47}, {"member": "n = 12 (Ga24Mg12Si12N48)", "r²SCAN+rVV10": 3.14, "r²SCAN": 2.99, "PBEsol": 3.34, "LDA": 3.32, "HSE06": 3.08}], "agreement": {"margin": 0.05, "all methods": {"on_each_member's_sign": {"agree": 6, "disagree": 0}, "on_each_pair's_order": {"agree": 14, "disagree": 0, "too_close_to_tell": 1}}, "r²SCAN against r²SCAN+rVV10": {"on_each_member's_sign": {"agree": 6, "disagree": 0}, "on_each_pair's_order": {"agree": 14, "disagree": 0, "too_close_to_tell": 1}, "mean_difference": -0.155, "mean_absolute_difference_as_percent_of_the_mean_size": 6.5, "mean_absolute_difference_in_changes_between_members_as_percent_of_their_mean_size": 3.3}, "PBEsol against r²SCAN+rVV10": {"on_each_member's_sign": {"agree": 6, "disagree": 0}, "on_each_pair's_order": {"agree": 15, "disagree": 0}, "mean_difference": 0.0817, "mean_absolute_difference_as_percent_of_the_mean_size": 3.4, "mean_absolute_difference_in_changes_between_members_as_percent_of_their_mean_size": 17.2}, "LDA against r²SCAN+rVV10": {"on_each_member's_sign": {"agree": 6, "disagree": 0}, "on_each_pair's_order": {"agree": 15, "disagree": 0}, "mean_difference": 0.0983, "mean_absolute_difference_as_percent_of_the_mean_size": 4.1, "mean_absolute_difference_in_changes_between_members_as_percent_of_their_mean_size": 14.3}, "HSE06 against r²SCAN+rVV10": {"on_each_member's_sign": {"agree": 6, "disagree": 0}, "on_each_pair's_order": {"agree": 14, "disagree": 0, "too_close_to_tell": 1}, "mean_difference": -0.06, "mean_absolute_difference_as_percent_of_the_mean_size": 2.5, "mean_absolute_difference_in_changes_between_members_as_percent_of_their_mean_size": 3.9}}}, {"quantity": "the wurtzite phase's thickness coupling kt², in %", "methods_and_checks": ["DFT, for one domain at 0 K, from structures that the learned potential PET-MAD proposed. Each functional has its own relaxations. This quantity wasn't checked against measurements in GaN."], "members": [{"member": "n = 0 (Ga48N48)", "r²SCAN+rVV10": 1.6, "r²SCAN": 1.4, "PBEsol": 1.5, "LDA": 1.7, "HSE06": 1.6}, {"member": "n = 2 (Ga44Mg2Si2N48)", "r²SCAN+rVV10": 1.8, "r²SCAN": 1.5, "PBEsol": 1.6, "LDA": 1.9, "HSE06": 1.7}, {"member": "n = 4 (Ga40Mg4Si4N48)", "r²SCAN+rVV10": 1.8, "r²SCAN": 1.5, "PBEsol": 1.7, "LDA": 1.9, "HSE06": 1.7}, {"member": "n = 6 (Ga36Mg6Si6N48)", "r²SCAN+rVV10": 2.2, "r²SCAN": 1.9, "PBEsol": 2.1, "LDA": 2.4, "HSE06": 2.1}, {"member": "n = 8 (Ga32Mg8Si8N48)", "r²SCAN+rVV10": 2.5, "r²SCAN": 2.1, "PBEsol": 2.4, "LDA": 2.7, "HSE06": 2.3}, {"member": "n = 12 (Ga24Mg12Si12N48)", "r²SCAN+rVV10": 3.6, "r²SCAN": 3.3, "PBEsol": 3.6, "LDA": 4.0, "HSE06": 3.6}], "agreement": {"margin": 0.15, "all methods": {"on_each_member's_sign": {"agree": 6, "disagree": 0}, "on_each_pair's_order": {"agree": 12, "disagree": 0, "too_close_to_tell": 3}}, "r²SCAN against r²SCAN+rVV10": {"on_each_member's_sign": {"agree": 6, "disagree": 0}, "on_each_pair's_order": {"agree": 12, "disagree": 0, "too_close_to_tell": 3}, "mean_difference": -0.3, "mean_absolute_difference_as_percent_of_the_mean_size": 13.3, "mean_absolute_difference_in_changes_between_members_as_percent_of_their_mean_size": 8.0}, "PBEsol against r²SCAN+rVV10": {"on_each_member's_sign": {"agree": 6, "disagree": 0}, "on_each_pair's_order": {"agree": 13, "disagree": 0, "too_close_to_tell": 2}, "mean_difference": -0.1, "mean_absolute_difference_as_percent_of_the_mean_size": 4.4, "mean_absolute_difference_in_changes_between_members_as_percent_of_their_mean_size": 8.0}, "LDA against r²SCAN+rVV10": {"on_each_member's_sign": {"agree": 6, "disagree": 0}, "on_each_pair's_order": {"agree": 14, "disagree": 0, "too_close_to_tell": 1}, "mean_difference": 0.183, "mean_absolute_difference_as_percent_of_the_mean_size": 8.1, "mean_absolute_difference_in_changes_between_members_as_percent_of_their_mean_size": 15.2}, "HSE06 against r²SCAN+rVV10": {"on_each_member's_sign": {"agree": 6, "disagree": 0}, "on_each_pair's_order": {"agree": 12, "disagree": 0, "too_close_to_tell": 3}, "mean_difference": -0.0833, "mean_absolute_difference_as_percent_of_the_mean_size": 3.7, "mean_absolute_difference_in_changes_between_members_as_percent_of_their_mean_size": 10.4}}}, {"quantity": "the wurtzite phase's C33, in GPa", "methods_and_checks": ["DFT, for one domain at 0 K, from structures that the learned potential PET-MAD proposed. Each functional has its own relaxations. Against measurements, the stiffness of stress-free cells in r²SCAN+rVV10 had errors of −2 to +5% (5 values) in GaN."], "members": [{"member": "n = 0 (Ga48N48)", "r²SCAN+rVV10": 404.0, "r²SCAN": 399.0, "PBEsol": 382.0, "LDA": 409.0, "HSE06": 401.0}, {"member": "n = 2 (Ga44Mg2Si2N48)", "r²SCAN+rVV10": 396.0, "r²SCAN": 392.0, "PBEsol": 374.0, "LDA": 400.0, "HSE06": 394.0}, {"member": "n = 4 (Ga40Mg4Si4N48)", "r²SCAN+rVV10": 381.0, "r²SCAN": 376.0, "PBEsol": 359.0, "LDA": 384.0, "HSE06": 378.0}, {"member": "n = 6 (Ga36Mg6Si6N48)", "r²SCAN+rVV10": 370.0, "r²SCAN": 365.0, "PBEsol": 348.0, "LDA": 372.0, "HSE06": 367.0}, {"member": "n = 8 (Ga32Mg8Si8N48)", "r²SCAN+rVV10": 360.0, "r²SCAN": 356.0, "PBEsol": 339.0, "LDA": 362.0, "HSE06": 358.0}, {"member": "n = 12 (Ga24Mg12Si12N48)", "r²SCAN+rVV10": 348.0, "r²SCAN": 345.0, "PBEsol": 326.0, "LDA": 347.0, "HSE06": 347.0}], "agreement": {"margin": 1.5, "all methods": {"on_each_member's_sign": {"agree": 6, "disagree": 0}, "on_each_pair's_order": {"agree": 15, "disagree": 0}}, "r²SCAN against r²SCAN+rVV10": {"on_each_member's_sign": {"agree": 6, "disagree": 0}, "on_each_pair's_order": {"agree": 15, "disagree": 0}, "mean_difference": -4.33, "mean_absolute_difference_as_percent_of_the_mean_size": 1.2, "mean_absolute_difference_in_changes_between_members_as_percent_of_their_mean_size": 3.5}, "PBEsol against r²SCAN+rVV10": {"on_each_member's_sign": {"agree": 6, "disagree": 0}, "on_each_pair's_order": {"agree": 15, "disagree": 0}, "mean_difference": -21.8, "mean_absolute_difference_as_percent_of_the_mean_size": 5.8, "mean_absolute_difference_in_changes_between_members_as_percent_of_their_mean_size": 1.3}, "LDA against r²SCAN+rVV10": {"on_each_member's_sign": {"agree": 6, "disagree": 0}, "on_each_pair's_order": {"agree": 15, "disagree": 0}, "mean_difference": 2.5, "mean_absolute_difference_as_percent_of_the_mean_size": 0.8, "mean_absolute_difference_in_changes_between_members_as_percent_of_their_mean_size": 9.3}, "HSE06 against r²SCAN+rVV10": {"on_each_member's_sign": {"agree": 6, "disagree": 0}, "on_each_pair's_order": {"agree": 15, "disagree": 0}, "mean_difference": -2.33, "mean_absolute_difference_as_percent_of_the_mean_size": 0.6, "mean_absolute_difference_in_changes_between_members_as_percent_of_their_mean_size": 3.5}}}]}